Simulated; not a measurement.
{"formula": "ScGaO3", "space_group": "C2/c", "property": "pair of antisites", "of": {"defect": "Ga and Sc on each other's sites", "charge": 0}, "method": {"name": "r²SCAN supercell, relaxed in a fixed cell", "program": "dft", "known_error": "It wasn't checked against measurement; in our tests larger cells changed it by up to 0.52 eV, and may change it by more where the two atoms aren't neighbours or leave their sites."}, "notes": ["Two nearby atoms of unlike elements, from among Ga and Sc, were exchanged in a supercell of 80 atoms that repeats every 10.3 Å, and all atoms were relaxed in the fixed cell.", "Only the neutral defect was calculated, though in a crystal with a gap a charged one may cost less.", "An element's sites are numbered in the order in which the structure lists them.", "The remaining notes are on the crystal's structure and ground state.", "The gap in r²SCAN is typically 20 to 30% too narrow, by our tests."], "caution": "The crystal's structure or ground state is in some doubt; see the notes after the results.", "values": {"energy_to_exchange_two_nearby_atoms_eV": 1.04}, "structure": {"cell": {"a": 9.752, "b": 9.09, "c": 5.386, "beta": 100.1}, "sites": [["Sc", "4e", 0, 0.0962, 0.25], ["Sc", "4e", 0, 0.7188, 0.25], ["Ga", "8f", 0.1953, 0.4077, 0.3], ["O", "8f", 0.1113, 0.0919, 0.6245], ["O", "8f", 0.1133, 0.2547, 0.1121], ["O", "8f", 0.138, 0.4244, 0.6116]], "relaxed_in": "r²SCAN", "starting_structure": "a calculated one from the Alexandria database"}, "ground_state": {"method": "r²SCAN", "program": "dft", "energy_above_hull_meV_per_atom": 7, "magnetic_order": "none"}, "notes_on_the_results": {"notes": ["The cheapest pair is Ga–Sc1 (3.40 Å), whose exchange takes 1.04 eV.", "The mean distance to the atoms that were nearest to each site goes from 1.85 to 1.97 Å with Sc on Ga's site (4 O) and from 2.11 to 2.02 Å with Ga on Sc1's site (6 O, which end at 1.91 to 2.10 Å).", "The crystal's gap in r²SCAN is 4.19 eV, and the swap leaves no level deep in it, and no free electrons or holes.", "A learned potential (PET-OMat) gave DFT its first guesses, and found no other low minimum by pushing the atoms around this pair, leaving aside any in which it goes back. Also relaxed: Ga–Sc1 (3.48 Å), 0.03 eV higher; Ga–Sc2 (3.53 Å), 0.17 eV higher; Ga–Sc2 (3.43 Å), 0.20 eV higher; Ga–Sc2 (3.39 Å), 0.24 eV higher; Ga–Sc2 (3.48 Å), 0.26 eV higher.", "The remaining notes are on the crystal's structure and ground state.", "The crystal lies 7 meV per atom above another structure of this formula, one from the Materials Project in space group P6_3cm."]}, "run_times": {"this_property": ["The learned potential PET-OMat, relaxations of a supercell with an antisite pair (80 atoms, 6 defect positions): 47 s on 16 vCPUs (AMD EPYC).", "r²SCAN relaxation in a fixed cell, 7 runs (80 atoms, 6 k-points): from 13 s (4 steps) to 34 s (5 steps) on 16 vCPUs, summing to 2.8 min.", "r²SCAN single point, 14 runs (80 atoms): from 17 s (6 k-points, spin-polarised) to 93 s (3×3×3 k-mesh) on 16 vCPUs, summing to 9.1 min.", "r²SCAN single point, 2 runs (20 atoms): 5 s (24 k-points) and 15 s (108 k-points) on 4 vCPUs (AMD EPYC).", "Together these used 3.4 vCPU-hours.", "Its runs, timed or not, include those on the perfect crystal."]}}